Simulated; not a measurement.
{"formula": "Y2O3", "space_group": "C2/m", "property": "refractive index and optical absorption", "method": {"name": "r²SCAN by independent particles, moved to HSE06's gap, without excitons, local fields, phonons or spin–orbit coupling", "program": "dft", "known_error": "In our tests on 54 crystals with direct gaps over 1.2 eV, it missed the refractive index measured below the gap by 3% on average, while Abbe numbers were about a quarter too high, and absorption near the edge was often only half the measured."}, "notes": ["Coordinates of k are in the reciprocal axes of the conventional cell.", "The remaining notes are on the crystal's structure and ground state.", "A real form can lie above another if it is made at high pressure or temperature. DFT can also misrank two forms, as r²SCAN puts rutile above anatase, and hcp Co above bcc.", "The gap in r²SCAN is typically 20 to 30% too narrow, by our tests."], "caution": "The crystal's structure or ground state is in some doubt; see the notes after the results.", "values": {"refractive_index_at_long_wavelengths": 1.95, "electronic_permittivity": 3.79, "refractive_index_at_589_nm": 1.98, "refractive_index_at_589_nm_by_polarisation": {"at 12° from a": 1.95, "at 22° from c": 1.99, "along b": 1.99}, "birefringence_at_long_wavelengths": 0.039, "birefringence_at_589_nm": 0.042, "abbe_number": 46, "onset_of_direct_absorption_at_1_per_μm_eV": 5.96, "onset_above_band_gap_eV": 0.35, "onset_of_direct_absorption_at_10_per_μm_eV": 6.5, "direct_absorption_at_589_nm_per_μm": 0, "efficiency_of_an_ideal_solar_cell_0.5_μm_thick_by_direct_absorption_percent": 0.0}, "measured": ["Measured on Y2O3 (Ia-3): electronic permittivity 3.7 (square of refractive index).", "Measured on Y2O3 (Ia-3): electronic permittivity 3.7 (from n squared).", "Measured on Y2O3 (Ia-3): electronic permittivity 3.64.", "Measured: refractive index 1.97 (B-type, at 589 nm, only one index listed).", "Measured: refractive index 1.97 (B, at 589 nm)."], "structure": {"cell": {"a": 13.947, "b": 3.489, "c": 8.613, "beta": 100.2}, "sites": [["Y", "4i", 0.1353, 0, 0.4875], ["Y", "4i", 0.1906, 0, 0.137], ["Y", "4i", 0.4671, 0, 0.1866], ["O", "2a", 0, 0, 0], ["O", "4i", 0.0291, 0, 0.6569], ["O", "4i", 0.2934, 0, 0.3767], ["O", "4i", 0.3254, 0, 0.0302], ["O", "4i", 0.3724, 0, 0.7177]], "relaxed_in": "r²SCAN", "starting_structure": "a calculated one from the Materials Project"}, "ground_state": {"method": "r²SCAN", "program": "dft", "energy_above_hull_meV_per_atom": 34, "magnetic_order": "none"}, "notes_on_the_results": {"notes": ["Every transition is moved up by 1.04 eV, which makes the least direct gap 5.82 eV, as in HSE06. The band gap in HSE06 is 5.61 eV, and without phonons nothing is absorbed between the two.", "The transition across r²SCAN's least direct gap, at a point near k = (0.82, 0, −0.13), is weak: its Kane energy 2|p|²/m is 0.03 eV, as a mean over polarisations. The first transition at that point whose mean Kane energy is 1 eV or more lies 1.03 eV higher.", "Some polarisation reaches 1 per μm at 5.91 eV, and at 6.08 eV all of them do, a spread of 0.17 eV.", "Up to 13 eV, the mean ε₂, smoothed, has a peak of 6.5 at 9.4 eV.", "The onsets share the error of HSE06's gap. In our tests on crystals other than halides to which it gave 4 to 6 eV, HSE06 missed 14 measured band gaps by 0.4 eV on average, nearly always too narrow, and 28 edges of absorption by as much, either way.", "The remaining notes are on the crystal's structure and ground state.", "The crystal lies 34 meV per atom above another structure of this formula, a measured one (COD 1513300) in space group Ia-3."]}, "run_times": {"this_property": ["HSE06 single point with band energies (15 atoms, 36 k-points, bands at 3 k-points): 39 s on 16 vCPUs (AMD EPYC).", "r²SCAN single point with independent-particle optics, 2 runs (15 atoms, 96 k-points): 15 s (1 k-point for the optics, 59 empty bands) and 4.2 min (75 empty bands) on 4 vCPUs (AMD EPYC).", "Together these used 28 vCPU-minutes."]}}